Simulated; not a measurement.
{"material": "amorphous SiO₂/largely crystalline HfO₂ with an oxide layer of 75% In and 25% Ti", "family": "dipole layers between amorphous silica and largely crystalline hafnia", "design": {"dopant": "In", "codopant": "Ti", "share": 25}, "added_cations_1e14_per_cm2": {"In": 5.44, "Ti": 1.81}, "method": "Learned potentials made this structure. NEP89 quenched the two films, and PET-MAD relaxed them, and then, with every mass set to 25 u, melted the middle of the stack at 5000 K, held it at 3200 K for 4.5 ps, cooled it to 1400 K in 9 ps and then to 100 K, and relaxed it. r²SCAN at 500 eV (PAW, Γ point, dipole correction) then relaxed it for up to 12 steps, towards 0.12 eV/Å. Atoms tagged 0 stayed where the potentials put them, and those tagged 2 moved as one body. The undoped stacks' and crystalline oxides' values were calculated beforehand in the DFT code, with the same PAW files. A threshold shift is the vacuum step of a blank, which is the same stack with a layer of HfO₂, less this stack's.", "check_against_measurements": "This method missed its check: for six elements, differences between mean shifts were 0.32 V off, where 0.25 was allowed and predicting no change gives 0.44. That supports a large change's direction, and not its size. The other quantities are unchecked. No measured shift was compared for In. Measured with Ti alone, in other stacks: about +0.25 V for 1 nm of its oxide (Maeng et al., Applied Physics Letters 96, 082905, 2010).", "limits": "There is no silicon channel, gate metal or fixed charge, and the layer was put at the interface by hand. The potentials have no explicit long-range electrostatics. PET-MAD's energies favour large dipoles more than r²SCAN's do, so it probably exaggerates differences between layers. The slab's free faces can set its gap. The melt's height is fixed by an assumed volume for each oxide, which the added thickness mostly repeats.", "note": "This is one small glass. Its step scatters from glass to glass by 0.6 to 1.2 V, depending on the layer, so only the mean of many is a prediction. A state's shares are as the DFT code divides it among the atoms, and another division would give other shares.", "zero_of_the_shifts": "The blank only adds HfO₂ to HfO₂, which should shift nothing, yet its vacuum step lies 0.26 ± 0.05 V from that of the stack with no layer, for an unknown cause. So the zero of these shifts is unsure by about that much, and those from the blank were mostly more negative than the measured ones. This layer's mean shift is negative from the blank and positive from the stack with no layer, so the calculation doesn't show which way it moves a threshold.", "threshold_shift_of_all_cells_V": {"mean": -0.043, "standard_error": 0.065, "cells": 127, "mean_from_the_stack_with_no_layer": 0.22}, "r2SCAN": {"vacuum_step_hafnia_less_silica_eV": -1.341, "slab_gap_eV": 3.171, "highest_filled_state_shares": {"Si": 0.0, "O": 0.96, "Hf": 0.03, "Ti": 0.0, "In": 0.0}, "lowest_empty_state_shares": {"Si": 0.02, "O": 0.44, "Hf": 0.04, "Ti": 0.25, "In": 0.25}, "threshold_shift_V": -0.052, "largest_force_left_eV_per_angstrom": 0.104, "dopants": {"In": {"effective_coordination_number": 5.09, "oxygen_bond_angstrom": 2.159, "share_of_its_oxygens_on_Si": 0.46, "share_of_its_oxygens_on_Hf": 0.58}, "Ti": {"effective_coordination_number": 3.96, "oxygen_bond_angstrom": 1.829, "share_of_its_oxygens_on_Si": 0.29, "share_of_its_oxygens_on_Hf": 0.43}}, "Si_O_Si_bridges": 40, "oxygens_on_one_Si": 16, "O_O_bonds": 0}, "structure_from_the_learned_potentials": {"cell_angstrom": [10.5, 10.5, 29.0], "elements": "Si O O O O O O O O O Si Si O Si O O O O O Si O O Si Si Si O O Si O O O O O Si Si Si Si O O O Si O Si O O Si O Si O O O O O O O Si Si O O Si O Si Si O O Si O O O O O Si Hf Hf O Hf Hf O O O Hf O Hf O O O O O O O O O O O Hf Hf O O O O O O O O O O O Hf O O O Hf O Hf Hf O Hf O O Hf O Hf Hf O O Hf O O Hf O O Hf Hf O Hf O O O Hf O Hf O O Hf Ti O Ti In O O O In O In O In O O In O O In O O O", "tags": "010010000000111110100001100110100011110101010110101010110010011000011110111212122212222222211122112221121221121212111212122211122111212111121221111111111111111111111", "positions_angstrom": [[1.001, 0.464, 6.335], [0.386, 9.612, 10.542], [0.733, 9.462, 5.709], [10.414, 1.648, 5.994], [1.718, 0.199, 12.559], [9.079, 9.995, 8.673], [3.467, 5.588, 7.548], [7.79, 6.24, 5.347], [2.524, 7.428, 5.722], [0.857, 7.606, 7.66], [3.625, 1.691, 6.799], [9.263, 5.832, 5.93], [5.863, 1.768, 12.292], [4.308, 9.479, 11.864], [2.343, 5.592, 11.981], [6.013, 4.259, 11.28], [8.12, 1.46, 16.382], [1.061, 4.887, 7.897], [3.064, 8.526, 11.731], [0.24, 6.236, 8.29], [2.949, 3.075, 7.286], [9.174, 3.035, 8.027], [0.988, 7.881, 6.058], [7.477, 4.997, 11.296], [1.78, 1.192, 16.54], [4.939, 6.402, 5.399], [7.831, 2.153, 5.969], [7.368, 5.854, 15.991], [0.511, 6.116, 9.933], [4.55, 7.909, 7.479], [4.98, 2.186, 9.891], [6.599, 3.22, 8.027], [0.977, 0.293, 7.941], [2.572, 4.368, 8.16], [6.044, 2.654, 11.002], [10.474, 0.144, 9.285], [1.468, 5.005, 10.741], [7.526, 8.976, 10.518], [10.41, 6.859, 5.338], [5.63, 8.557, 12.222], [3.802, 6.824, 6.514], [7.588, 2.403, 10.321], [9.294, 2.764, 6.403], [8.09, 4.813, 9.78], [5.089, 1.95, 6.131], [6.542, 7.82, 11.084], [2.585, 4.284, 9.768], [7.906, 3.385, 9.004], [2.374, 0.767, 15.078], [3.947, 0.714, 8.032], [0.999, 7.619, 16.385], [9.305, 6.053, 7.554], [10.305, 1.562, 10.001], [6.349, 5.993, 7.509], [9.721, 0.325, 12.72], [2.76, 0.966, 13.505], [7.565, 9.588, 9.003], [6.233, 4.165, 5.572], [2.979, 4.554, 15.153], [6.339, 5.727, 5.902], [6.504, 0.295, 8.777], [4.985, 0.693, 9.258], [0.412, 9.822, 12.165], [2.498, 0.951, 5.887], [7.126, 8.416, 7.984], [6.422, 2.822, 6.44], [9.533, 4.225, 5.678], [8.42, 4.179, 12.343], [5.681, 7.239, 9.824], [0.438, 8.424, 13.081], [4.543, 10.186, 10.437], [5.906, 7.376, 8.214], [1.892, 0.238, 19.5], [8.83, 8.698, 19.503], [9.376, 3.656, 17.901], [8.814, 7.053, 23.234], [5.454, 5.653, 18.827], [1.81, 8.307, 21.65], [3.47, 9.637, 20.078], [1.813, 0.332, 21.844], [3.562, 9.719, 22.133], [5.312, 8.307, 21.651], [9.156, 1.704, 18.16], [0.066, 5.903, 23.657], [3.562, 3.096, 23.604], [8.813, 5.58, 21.848], [0.063, 8.343, 23.606], [5.311, 3.056, 21.648], [7.058, 3.095, 23.604], [7.062, 8.345, 23.609], [3.564, 0.656, 23.658], [3.586, 7.626, 14.928], [5.191, 3.521, 18.171], [7.742, 1.65, 13.954], [3.563, 4.468, 22.133], [0.063, 9.718, 22.136], [2.262, 2.645, 17.123], [4.489, 5.83, 16.983], [0.063, 3.094, 23.602], [7.062, 0.656, 23.663], [1.813, 3.058, 21.648], [6.508, 7.255, 19.265], [0.337, 4.693, 19.993], [3.563, 5.905, 23.66], [5.224, 8.701, 17.315], [8.812, 8.307, 21.651], [5.314, 0.332, 21.844], [9.379, 0.754, 14.853], [6.708, 4.517, 15.272], [5.312, 5.582, 21.845], [3.306, 4.669, 19.997], [7.062, 9.718, 22.138], [0.144, 1.236, 16.402], [1.814, 7.052, 23.231], [5.517, 2.152, 19.53], [7.462, 1.897, 19.185], [5.249, 8.827, 19.425], [8.812, 0.331, 21.849], [5.338, 0.403, 18.572], [5.313, 1.803, 23.232], [6.978, 4.613, 19.99], [8.812, 1.803, 23.233], [5.312, 7.053, 23.234], [7.061, 5.906, 23.658], [2.135, 0.004, 17.581], [10.195, 7.558, 14.994], [7.044, 9.564, 20.106], [0.063, 0.655, 23.658], [1.814, 1.804, 23.231], [6.056, 9.951, 15.105], [0.123, 9.611, 19.985], [2.104, 6.292, 19.758], [7.061, 4.469, 22.133], [3.189, 1.892, 19.625], [0.064, 4.468, 22.132], [8.603, 9.993, 18.008], [0.509, 1.792, 19.205], [10.205, 2.784, 13.991], [8.807, 5.06, 19.136], [1.815, 5.582, 21.841], [1.859, 3.317, 19.035], [3.559, 8.346, 23.603], [8.812, 3.057, 21.649], [2.515, 6.228, 16.175], [5.955, 1.077, 14.002], [1.13, 6.077, 14.386], [5.222, 8.304, 15.596], [8.368, 3.709, 14.38], [4.167, 0.054, 13.169], [9.29, 9.324, 15.127], [3.873, 7.088, 19.372], [9.702, 2.352, 11.773], [8.885, 5.96, 15.349], [6.751, 0.034, 17.114], [5.178, 2.075, 15.17], [1.629, 4.057, 13.551], [7.324, 5.564, 17.576], [1.874, 5.44, 17.992], [2.332, 7.305, 13.101], [9.474, 6.923, 18.956], [2.886, 2.488, 13.122], [4.676, 3.82, 16.123], [0.595, 3.914, 11.581], [6.602, 7.169, 15.445], [7.341, 6.555, 11.724]]}, "structure_after_r2SCAN": {"cell_angstrom": [10.5, 10.5, 29.0], "elements": "Si O O O O O O O O O Si Si O Si O O O O O Si O O Si Si Si O O Si O O O O O Si Si Si Si O O O Si O Si O O Si O Si O O O O O O O Si Si O O Si O Si Si O O Si O O O O O Si Hf Hf O Hf Hf O O O Hf O Hf O O O O O O O O O O O Hf Hf O O O O O O O O O O O Hf O O O Hf O Hf Hf O Hf O O Hf O Hf Hf O O Hf O O Hf O O Hf Hf O Hf O O O Hf O Hf O O Hf Ti O Ti In O O O In O In O In O O In O O In O O O", "tags": "010010000000111110100001100110100011110101010110101010110010011000011110111212122212222222211122112221121221121212111212122211122111212111121221111111111111111111111", "positions_angstrom": [[1.001, 0.464, 6.335], [0.411, 9.558, 10.432], [0.733, 9.462, 5.709], [10.414, 1.648, 5.994], [1.782, 0.256, 12.276], [9.079, 9.995, 8.673], [3.467, 5.588, 7.548], [7.79, 6.24, 5.347], [2.524, 7.428, 5.722], [0.857, 7.606, 7.66], [3.625, 1.691, 6.799], [9.263, 5.832, 5.93], [5.669, 1.966, 12.258], [4.3, 9.449, 11.782], [2.363, 5.534, 11.908], [5.998, 4.363, 11.188], [8.136, 1.785, 16.009], [1.061, 4.887, 7.897], [3.063, 8.512, 11.544], [0.24, 6.236, 8.29], [2.949, 3.075, 7.286], [9.174, 3.035, 8.027], [0.988, 7.881, 6.058], [7.507, 5.01, 11.304], [1.706, 1.215, 16.288], [4.939, 6.402, 5.399], [7.831, 2.153, 5.969], [7.322, 5.923, 15.71], [0.508, 6.12, 9.924], [4.55, 7.909, 7.479], [4.948, 2.236, 9.818], [6.599, 3.22, 8.027], [0.977, 0.293, 7.941], [2.572, 4.368, 8.16], [5.973, 2.763, 10.932], [10.47, 0.143, 9.257], [1.447, 4.97, 10.694], [7.517, 8.994, 10.524], [10.41, 6.859, 5.338], [5.603, 8.521, 12.203], [3.802, 6.824, 6.514], [7.528, 2.419, 10.321], [9.294, 2.764, 6.403], [8.144, 4.797, 9.793], [5.089, 1.95, 6.131], [6.557, 7.812, 11.078], [2.578, 4.236, 9.753], [7.906, 3.385, 9.004], [2.252, 0.739, 14.83], [3.947, 0.714, 8.032], [1.042, 7.694, 16.204], [9.305, 6.053, 7.554], [10.26, 1.54, 9.998], [6.349, 5.993, 7.509], [9.8, 0.283, 12.622], [2.765, 0.978, 13.308], [7.565, 9.588, 9.003], [6.233, 4.165, 5.572], [3.035, 4.61, 14.917], [6.339, 5.727, 5.902], [6.504, 0.295, 8.777], [4.998, 0.724, 9.235], [0.487, 9.815, 12.03], [2.498, 0.951, 5.887], [7.126, 8.416, 7.984], [6.422, 2.822, 6.44], [9.533, 4.225, 5.678], [8.374, 4.159, 12.377], [5.694, 7.23, 9.823], [0.522, 8.45, 12.973], [4.603, 10.221, 10.42], [5.906, 7.376, 8.214], [1.789, 0.391, 19.21], [8.697, 8.897, 19.122], [9.295, 3.806, 17.569], [8.709, 7.216, 22.878], [5.327, 5.787, 18.563], [1.705, 8.47, 21.294], [3.377, 9.803, 19.748], [1.708, 0.496, 21.488], [3.458, 9.882, 21.777], [5.208, 8.47, 21.296], [9.094, 1.854, 17.876], [-0.039, 6.066, 23.301], [3.458, 3.259, 23.249], [8.708, 5.744, 21.492], [-0.042, 8.506, 23.25], [5.206, 3.22, 21.292], [6.954, 3.258, 23.248], [6.957, 8.509, 23.253], [3.459, 0.819, 23.302], [3.6, 7.69, 14.655], [5.075, 3.64, 17.901], [7.78, 1.574, 13.594], [3.458, 4.631, 21.777], [-0.042, 9.881, 21.78], [2.144, 2.695, 16.808], [4.472, 5.924, 16.71], [-0.041, 3.258, 23.246], [6.957, 0.819, 23.307], [1.708, 3.221, 21.292], [6.368, 7.407, 18.926], [0.245, 4.883, 19.646], [3.459, 6.068, 23.304], [5.146, 8.854, 16.935], [8.707, 8.47, 21.296], [5.21, 0.495, 21.488], [9.369, 0.672, 14.645], [6.664, 4.571, 15.021], [5.207, 5.745, 21.489], [3.233, 4.839, 19.668], [6.958, 9.881, 21.782], [0.072, 1.188, 16.219], [1.71, 7.216, 22.876], [5.372, 2.269, 19.242], [7.328, 2.038, 18.79], [5.124, 8.988, 19.03], [8.707, 0.494, 21.493], [5.176, 0.55, 18.238], [5.209, 1.966, 22.876], [6.894, 4.767, 19.668], [8.708, 1.967, 22.877], [5.207, 7.216, 22.878], [6.956, 6.07, 23.302], [2.118, 0.061, 17.332], [10.215, 7.54, 14.841], [6.924, 9.732, 19.744], [-0.041, 0.819, 23.303], [1.709, 1.968, 22.875], [6.213, 9.998, 14.8], [-0.017, 9.802, 19.627], [1.975, 6.429, 19.408], [6.956, 4.632, 21.777], [3.104, 2.046, 19.317], [-0.041, 4.632, 21.776], [8.445, 10.227, 17.629], [0.424, 1.964, 18.919], [10.227, 2.739, 13.901], [8.7, 5.228, 18.794], [1.711, 5.746, 21.486], [1.787, 3.464, 18.69], [3.454, 8.51, 23.247], [8.707, 3.22, 21.294], [2.548, 6.301, 15.934], [5.995, 1.115, 13.818], [1.127, 6.067, 14.251], [5.241, 8.407, 15.244], [8.379, 3.568, 14.456], [4.158, 0.026, 13.078], [9.262, 9.267, 14.955], [3.709, 7.268, 18.986], [9.61, 2.36, 11.743], [8.871, 5.973, 15.173], [6.592, 0.427, 16.767], [5.351, 1.982, 15.228], [1.602, 4.013, 13.46], [7.231, 5.68, 17.298], [1.813, 5.465, 17.677], [2.348, 7.281, 12.919], [9.344, 7.108, 18.606], [2.951, 2.51, 13.016], [4.722, 3.878, 15.831], [0.552, 3.896, 11.516], [6.574, 7.222, 15.127], [7.398, 6.578, 11.711]]}, "run_times": ["melt and quench of 2 cells with the learned potential PET-MAD, 64 runs (165 atoms): 2,012 to 5,506 s each on 4 vCPUs (AMD EPYC, Intel Xeon).", "r²SCAN relaxation, 127 runs (165 atoms): 102 to 1,129 s each on 16 vCPUs (AMD EPYC, Intel Xeon).", "HSE06 single point, 4 runs (165 atoms): 474 to 1,427 s each on 16 vCPUs (AMD EPYC, Intel Xeon)."]}